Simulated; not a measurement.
{"formula": "FeAl2", "space_group": "Fd-3m", "property": "orbital make-up of the electronic states", "method": {"name": "r²SCAN, with Löwdin's projections of the states", "program": "our DFT code", "known_error": "In our tests on 61 crystals, our DFT code and VASP agreed within 0.05 eV on a centre and 1 point on a share nine times in ten, but another choice of orbitals often changes a share by 10 to 60% of itself, and typically moves a centre by 0.1 eV, or by 0.3 for an early metal's d and 0.7 for a metal's p."}, "notes": ["Our DFT code projects the states on free atoms' orbitals, made orthogonal by Löwdin's method, and our own script averages over energy, so counts and shares are approximate.", "A shell's centre is the mean energy of the middle 80% of its filled states, over all its element's atoms, and its marks are the means around their 10% and 90% points. Its count includes its share of the bonds, so a formally empty shell has one too.", "Energies are from the Fermi level, and states are counted down to −12 eV, or −17 for Al 3p. A shell may have gaps between its marks, so its centre is a mean and needn't be a level. Weight in a distant band can pull a mark far out, and the centre too.", "Densities of states are of both spins, and are converged to about 5%, except beside narrow peaks and in dips. Those at the Fermi level are averaged over about 0.1 eV, so beside a steep edge they take in its tail.", "The rest of the states lies in shells that aren't named, such as most elements' outer s, or in no orbital, as between the atoms. Most metals' empty p shells aren't projected on, so their neighbours' counts and shares take in part of that weight.", "The remaining notes are on the crystal's structure and ground state.", "r²SCAN puts the magnetic metals Cr, Fe and Co too low in energy beside many of their compounds, so one that has been made can seem unstable, most of all where that element is among its competing phases.", "r²SCAN can give a metal moments that are too large, or that the real one lacks, and can choose the wrong order."], "values": {"filled_shells": {"Fe 3d": {"electrons_per_atom": 7.1, "centre_eV": -2.28, "lower_mark_eV": -4.2, "upper_mark_eV": -0.8}, "Al 3p": {"electrons_per_atom": 2.2, "centre_eV": -4.37, "lower_mark_eV": -8.6, "upper_mark_eV": -1.3}}, "states_at_the_fermi_level_per_eV_per_atom": 0.64, "mean_states_per_eV_per_atom_in_ranges_from_the_fermi_level": {"−1.5 to 0 eV": 0.57, "−0.3 to 0 eV": 0.28, "0 to 0.3 eV": 0.76, "0 to 1.5 eV": 0.47}, "shares_at_the_fermi_level_percent": {"Fe 3d": 71, "Al 3p": 18, "the rest": 11}, "states_at_the_fermi_level_per_eV_per_atom_of_its_element": {"Fe 3d": 1.37, "Al 3p": 0.17}}, "structure": {"origin_choice": 2, "cell": {"a": 10.94}, "sites": [["Fe", "32e", 0.217, 0.217, 0.217], ["Al", "16c", 0, 0, 0], ["Al", "48f", 0.4248, 0.125, 0.125]], "relaxed_in": "r²SCAN", "starting_structure": "a calculated one from the Open Quantum Materials Database"}, "ground_state": {"method": "r²SCAN", "program": "our DFT code", "energy_above_hull_meV_per_atom": 69, "magnetic_order": "antiferromagnetic"}, "notes_on_the_results": {"notes": ["Within 1.5 eV of the Fermi level the density of states, per eV and atom and averaged over about 0.1 eV, is highest (1.27) at the lower end of that range. Within 1.5 eV of the Fermi level it is lowest (0.052) at −0.35 eV.", "The remaining notes are on the crystal's structure and ground state.", "The crystal lies 69 meV per atom above another structure of this formula, one built by analogy with a form of RuAl₂, in space group I4/mmm."]}, "run_times": {"this_property": ["Our DFT code, r²SCAN single point with density of states (24 atoms, 6×6×6 k-mesh, 11×11×11 k-mesh for the density of states, spin-polarised): 79 s on 16 vCPUs (AMD EPYC)."]}}